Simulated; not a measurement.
{"material": "amorphous SiO₂/largely crystalline HfO₂ with an oxide layer of 75% Al and 25% Te", "family": "dipole layers between amorphous silica and largely crystalline hafnia", "design": {"dopant": "Al", "codopant": "Te", "share": 25}, "added_cations_1e14_per_cm2": {"Al": 5.44, "Te": 1.81}, "method": "Learned potentials made this structure. NEP89 quenched the two films, and PET-MAD relaxed them, and then, with every mass set to 25 u, melted the middle of the stack at 5000 K, held it at 3200 K for 4.5 ps, cooled it to 1400 K in 9 ps and then to 100 K, and relaxed it. r²SCAN at 500 eV (PAW, Γ point, dipole correction) then relaxed it for up to 12 steps, towards 0.12 eV/Å. Atoms tagged 0 stayed where the potentials put them, and those tagged 2 moved as one body. The undoped stacks' and crystalline oxides' values were calculated beforehand in the DFT code, with the same PAW files. A threshold shift is the vacuum step of a blank, which is the same stack with a layer of HfO₂, less this stack's.", "check_against_measurements": "This method missed its check: for six elements, differences between mean shifts were 0.32 V off, where 0.25 was allowed and predicting no change gives 0.44. That supports a large change's direction, and not its size. The other quantities are unchecked. Measured with Al alone, in other stacks: +40 mV for each 10¹⁴/cm² (Suarez-Segovia et al., IEEE Electron Device Letters), and +0.12 V for 0.56 nm of its oxide (Zheng et al., IEEE Transactions on Electron Devices, 2022). No measured shift was compared for Te.", "limits": "There is no silicon channel, gate metal or fixed charge, and the layer was put at the interface by hand. The potentials have no explicit long-range electrostatics. PET-MAD's energies favour large dipoles more than r²SCAN's do, so it probably exaggerates differences between layers. The slab's free faces can set its gap. The melt's height is fixed by an assumed volume for each oxide, which the added thickness mostly repeats.", "note": "This is one small glass. Its step scatters from glass to glass by 0.6 to 1.2 V, depending on the layer, so only the mean of many is a prediction. A state's shares are as the DFT code divides it among the atoms, and another division would give other shares.", "zero_of_the_shifts": "The blank only adds HfO₂ to HfO₂, which should shift nothing, yet its vacuum step lies 0.26 ± 0.05 V from that of the stack with no layer, for an unknown cause. So the zero of these shifts is unsure by about that much, and those from the blank were mostly more negative than the measured ones. This layer's mean shift is negative from the blank and positive from the stack with no layer, so the calculation doesn't show which way it moves a threshold.", "threshold_shift_of_all_cells_V": {"mean": -0.056, "standard_error": 0.079, "cells": 127, "mean_from_the_stack_with_no_layer": 0.21}, "r2SCAN": {"vacuum_step_hafnia_less_silica_eV": 0.377, "slab_gap_eV": 3.48, "highest_filled_state_shares": {"O": 0.94, "Si": 0.0, "Hf": 0.04, "Te": 0.01, "Al": 0.0}, "lowest_empty_state_shares": {"O": 0.61, "Si": 0.35, "Hf": 0.01, "Te": 0.02, "Al": 0.02}, "threshold_shift_V": -1.742, "largest_force_left_eV_per_angstrom": 0.109, "dopants": {"Al": {"effective_coordination_number": 4.21, "oxygen_bond_angstrom": 1.804, "share_of_its_oxygens_on_Si": 0.48, "share_of_its_oxygens_on_Hf": 0.44}, "Te": {"effective_coordination_number": 3.29, "oxygen_bond_angstrom": 1.924, "share_of_its_oxygens_on_Si": 0.0, "share_of_its_oxygens_on_Hf": 0.71}}, "Si_O_Si_bridges": 43, "oxygens_on_one_Si": 10, "O_O_bonds": 0}, "structure_from_the_learned_potentials": {"cell_angstrom": [10.5, 10.5, 29.0], "elements": "O O O O O Si Si O Si Si Si Si O O O O O O Si O O O Si O Si Si O Si Si O O O O O O Si O O O O Si O O O O Si Si Si O O O Si Si Si O O O O O O O Si O O O Si O O Si Si O O Hf O O O Hf Hf O O O O Hf O O Hf O O Hf O Hf O O O Hf O O O O O Hf Hf O O O O O O O Hf O O O O O O O Hf Hf Hf Hf O O O O O Hf O O Hf Hf O O Hf Hf O O Hf Hf O Hf Hf O O O Te Al Al Al O O O O O Al O O O Al O O O O Al Te", "tags": "000111011101001011000011101100111010001100010100101011000010011110001111122112112121112111222211122221122222211211121122211122222212112112111221111111111111111111111", "positions_angstrom": [[0.65, 7.372, 8.654], [7.923, 1.244, 8.883], [8.606, 9.774, 5.87], [0.057, 3.26, 13.065], [4.289, 1.982, 11.254], [7.742, 6.985, 10.016], [7.054, 9.508, 6.312], [6.454, 7.563, 10.812], [8.481, 2.691, 9.206], [5.327, 6.672, 11.58], [3.577, 5.791, 7.245], [3.668, 8.872, 12.93], [9.646, 9.429, 8.177], [1.666, 3.479, 5.318], [8.959, 8.024, 10.155], [0.365, 2.667, 7.416], [7.973, 4.062, 12.856], [1.795, 6.025, 11.348], [6.63, 6.561, 7.048], [2.725, 1.775, 6.939], [2.504, 6.864, 6.646], [7.392, 6.573, 8.492], [2.834, 2.512, 11.655], [0.426, 1.257, 14.961], [9.636, 0.555, 14.343], [6.426, 0.661, 8.62], [5.779, 0.359, 10.047], [7.424, 4.539, 11.459], [10.016, 9.482, 6.609], [9.395, 3.806, 5.545], [9.953, 2.108, 9.863], [8.316, 5.691, 10.774], [4.3, 10.026, 12.043], [0.58, 0.2, 6.426], [6.372, 1.059, 12.632], [1.262, 1.297, 7.429], [8.175, 3.65, 7.858], [7.003, 2.709, 5.619], [7.554, 3.325, 10.382], [4.182, 6.263, 10.55], [0.353, 3.848, 6.269], [1.536, 0.612, 8.858], [5.041, 6.431, 7.336], [1.614, 1.431, 11.292], [3.737, 4.37, 6.499], [1.499, 6.944, 12.647], [5.783, 1.675, 5.928], [3.136, 2.977, 5.934], [10.062, 10.278, 13.023], [4.432, 2.27, 5.201], [10.487, 7.476, 12.511], [7.929, 3.869, 6.271], [2.872, 5.365, 10.306], [0.611, 0.988, 10.139], [6.676, 9.743, 7.885], [6.801, 7.912, 6.143], [5.627, 1.62, 7.562], [6.175, 0.134, 5.486], [2.742, 2.683, 13.232], [0.434, 5.36, 6.886], [0.163, 8.031, 6.193], [10.217, 8.543, 9.346], [0.27, 9.747, 10.459], [6.003, 5.218, 11.896], [2.092, 6.794, 14.119], [0.928, 6.899, 7.099], [2.892, 5.455, 8.676], [7.207, 5.324, 6.161], [5.261, 0.733, 11.544], [9.114, 3.363, 13.707], [2.717, 3.809, 10.681], [10.218, 5.39, 17.002], [10.454, 7.403, 17.979], [1.586, 0.042, 21.786], [10.33, 8.148, 23.796], [5.1, 6.733, 18.333], [6.914, 7.852, 18.619], [3.333, 1.459, 22.27], [8.912, 8.821, 18.578], [10.368, 0.737, 20.072], [6.835, 0.089, 23.741], [3.483, 3.937, 19.672], [10.331, 6.708, 22.273], [8.394, 10.259, 15.08], [0.668, 8.097, 16.265], [6.809, 2.422, 18.369], [5.082, 7.822, 21.983], [2.047, 0.839, 17.959], [1.73, 10.443, 19.652], [3.21, 9.267, 14.426], [5.083, 9.295, 23.371], [8.594, 5.294, 21.787], [3.332, 0.09, 23.743], [8.579, 7.82, 21.985], [4.568, 10.23, 16.407], [3.39, 1.279, 20.156], [8.241, 1.15, 18.02], [6.829, 8.148, 23.799], [5.082, 2.573, 21.979], [6.834, 5.338, 23.742], [5.083, 4.045, 23.37], [1.529, 4.948, 19.666], [9.11, 4.1, 15.126], [10.335, 5.339, 23.746], [3.333, 5.34, 23.744], [3.333, 8.15, 23.797], [8.594, 0.042, 21.787], [1.585, 5.292, 21.787], [10.335, 0.088, 23.744], [8.597, 5.002, 19.608], [5.051, 3.506, 17.572], [8.583, 2.571, 21.984], [1.457, 3.729, 15.507], [8.348, 6.455, 18.094], [3.767, 9.356, 19.583], [1.582, 7.82, 21.986], [6.863, 6.477, 20.195], [3.221, 7.702, 18.624], [3.331, 6.71, 22.272], [6.83, 6.709, 22.273], [1.583, 9.295, 23.372], [1.79, 6.299, 18.183], [6.702, 3.925, 19.814], [6.262, 4.891, 15.635], [5.087, 0.046, 21.786], [10.335, 2.898, 23.794], [8.583, 9.294, 23.372], [6.831, 2.899, 23.796], [1.586, 2.571, 21.982], [1.585, 4.044, 23.371], [8.504, 0.014, 19.588], [3.335, 2.898, 23.796], [6.632, 9.356, 19.848], [5.08, 5.177, 19.712], [6.832, 1.461, 22.271], [3.341, 6.432, 20.234], [7.818, 7.351, 15.607], [8.586, 4.044, 23.371], [3.378, 2.255, 18.305], [6.757, 1.295, 20.155], [8.075, 5.453, 16.243], [10.334, 1.457, 22.27], [5.084, 5.295, 21.785], [1.774, 3.593, 18.04], [8.024, 3.958, 17.746], [5.013, 3.423, 15.601], [6.923, 0.945, 14.29], [0.393, 9.118, 12.17], [2.192, 8.075, 15.428], [4.642, 7.546, 12.772], [6.241, 9.077, 17.108], [10.254, 3.916, 19.643], [10.302, 6.422, 20.017], [2.175, 8.525, 12.193], [1.288, 2.641, 14.168], [3.858, 1.627, 16.164], [3.398, 8.538, 16.738], [5.12, 0.833, 18.215], [5.177, 10.498, 19.915], [6.44, 2.149, 15.542], [1.302, 8.643, 18.973], [8.577, 1.792, 13.904], [5.921, 10.032, 14.874], [7.245, 8.975, 15.636], [0.203, 3.532, 16.9]]}, "structure_after_r2SCAN": {"cell_angstrom": [10.5, 10.5, 29.0], "elements": "O O O O O Si Si O Si Si Si Si O O O O O O Si O O O Si O Si Si O Si Si O O O O O O Si O O O O Si O O O O Si Si Si O O O Si Si Si O O O O O O O Si O O O Si O O Si Si O O Hf O O O Hf Hf O O O O Hf O O Hf O O Hf O Hf O O O Hf O O O O O Hf Hf O O O O O O O Hf O O O O O O O Hf Hf Hf Hf O O O O O Hf O O Hf Hf O O Hf Hf O O Hf Hf O Hf Hf O O O Te Al Al Al O O O O O Al O O O Al O O O O Al Te", "tags": "000111011101001011000011101100111010001100010100101011000010011110001111122112112121112111222211122221122222211211121122211122222212112112111221111111111111111111111", "positions_angstrom": [[0.65, 7.372, 8.654], [7.923, 1.244, 8.883], [8.606, 9.774, 5.87], [0.282, 3.094, 13.094], [4.396, 1.89, 11.26], [7.785, 6.935, 10.019], [7.054, 9.508, 6.312], [6.502, 7.465, 10.841], [8.512, 2.674, 9.208], [5.434, 6.518, 11.619], [3.577, 5.791, 7.245], [3.796, 8.764, 12.938], [9.646, 9.429, 8.177], [1.666, 3.479, 5.318], [8.96, 8.021, 10.15], [0.365, 2.667, 7.416], [8.262, 3.955, 12.814], [1.965, 5.915, 11.38], [6.63, 6.561, 7.048], [2.725, 1.775, 6.939], [2.504, 6.864, 6.646], [7.392, 6.573, 8.492], [2.93, 2.407, 11.646], [0.632, 1.105, 14.992], [9.847, 0.428, 14.343], [6.426, 0.661, 8.62], [5.839, 0.296, 10.052], [7.592, 4.486, 11.501], [10.016, 9.482, 6.609], [9.395, 3.806, 5.545], [9.984, 2.064, 9.872], [8.418, 5.644, 10.734], [4.431, 9.914, 12.053], [0.58, 0.2, 6.426], [6.496, 0.936, 12.652], [1.262, 1.297, 7.429], [8.175, 3.65, 7.858], [7.003, 2.709, 5.619], [7.6, 3.298, 10.389], [4.377, 5.968, 10.552], [0.353, 3.848, 6.269], [1.536, 0.612, 8.858], [5.041, 6.431, 7.336], [1.701, 1.334, 11.29], [3.737, 4.37, 6.499], [1.635, 6.851, 12.654], [5.783, 1.675, 5.928], [3.136, 2.977, 5.934], [10.28, 10.227, 12.98], [4.432, 2.27, 5.201], [10.632, 7.396, 12.456], [7.929, 3.869, 6.271], [2.972, 5.232, 10.3], [0.647, 0.949, 10.165], [6.676, 9.743, 7.885], [6.801, 7.912, 6.143], [5.627, 1.62, 7.562], [6.175, 0.134, 5.486], [2.908, 2.568, 13.224], [0.434, 5.36, 6.886], [0.163, 8.031, 6.193], [10.218, 8.537, 9.346], [0.331, 9.695, 10.449], [6.204, 5.145, 12.038], [2.224, 6.701, 14.122], [0.928, 6.899, 7.099], [2.892, 5.455, 8.676], [7.207, 5.324, 6.161], [5.368, 0.644, 11.571], [9.333, 3.213, 13.72], [2.773, 3.667, 10.617], [10.539, 5.172, 17.046], [10.778, 7.202, 18.068], [1.935, -0.192, 21.863], [10.679, 7.913, 23.873], [5.445, 6.529, 18.395], [7.249, 7.658, 18.683], [3.682, 1.225, 22.346], [9.246, 8.618, 18.668], [10.712, 0.511, 20.157], [7.184, -0.145, 23.818], [3.84, 3.719, 19.74], [10.68, 6.473, 22.35], [8.63, 10.075, 15.044], [0.943, 7.933, 16.349], [7.138, 2.204, 18.46], [5.431, 7.588, 22.059], [2.338, 0.666, 18.054], [2.065, 10.222, 19.734], [3.358, 9.137, 14.432], [5.432, 9.061, 23.448], [8.942, 5.059, 21.864], [3.681, -0.144, 23.819], [8.928, 7.585, 22.062], [4.895, 10.025, 16.507], [3.754, 1.046, 20.221], [8.589, 0.964, 18.108], [7.178, 7.914, 23.876], [5.431, 2.339, 22.056], [7.183, 5.104, 23.818], [5.432, 3.811, 23.447], [1.885, 4.75, 19.74], [9.349, 3.928, 15.139], [10.684, 5.104, 23.823], [3.682, 5.106, 23.821], [3.682, 7.915, 23.874], [8.943, -0.192, 21.864], [1.934, 5.058, 21.864], [10.684, -0.147, 23.821], [8.926, 4.802, 19.677], [5.379, 3.27, 17.606], [8.932, 2.336, 22.061], [1.737, 3.541, 15.571], [8.682, 6.258, 18.156], [4.127, 9.14, 19.591], [1.931, 7.586, 22.063], [7.213, 6.268, 20.255], [3.56, 7.482, 18.662], [3.68, 6.476, 22.348], [7.179, 6.475, 22.35], [1.932, 9.061, 23.449], [2.121, 6.088, 18.245], [7.033, 3.711, 19.894], [6.579, 4.636, 15.691], [5.436, -0.188, 21.863], [10.684, 2.664, 23.87], [8.932, 9.06, 23.448], [7.18, 2.665, 23.872], [1.934, 2.336, 22.059], [1.934, 3.81, 23.448], [8.85, -0.192, 19.671], [3.684, 2.664, 23.873], [6.968, 9.151, 19.906], [5.426, 4.978, 19.801], [7.181, 1.226, 22.348], [3.677, 6.221, 20.288], [8.1, 7.146, 15.642], [8.935, 3.81, 23.448], [3.701, 2.04, 18.391], [7.09, 1.08, 20.228], [8.378, 5.251, 16.309], [10.683, 1.223, 22.347], [5.433, 5.061, 21.862], [2.128, 3.417, 18.089], [8.34, 3.764, 17.818], [5.308, 3.2, 15.666], [7.128, 0.737, 14.287], [0.568, 9.036, 12.149], [2.431, 7.94, 15.474], [4.705, 7.402, 12.762], [6.569, 8.888, 17.152], [10.597, 3.723, 19.655], [10.646, 6.208, 20.081], [2.316, 8.431, 12.171], [1.497, 2.493, 14.222], [4.161, 1.405, 16.232], [3.701, 8.336, 16.747], [5.466, 0.633, 18.282], [5.513, 10.285, 19.991], [6.697, 1.911, 15.564], [1.652, 8.426, 19.045], [8.769, 1.644, 13.889], [6.17, 9.794, 14.883], [7.52, 8.767, 15.653], [0.543, 3.333, 17.008]]}, "run_times": ["melt and quench of 2 cells with the learned potential PET-MAD, 64 runs (165 atoms): 1,908 to 4,987 s each on 4 vCPUs (AMD EPYC, Intel Xeon).", "r²SCAN relaxation, 128 runs (165 atoms): 108 to 736 s each on 16 vCPUs (AMD EPYC, Intel Xeon).", "HSE06 single point, 4 runs (165 atoms): 373 to 729 s each on 16 vCPUs (AMD EPYC, Intel Xeon)."]}